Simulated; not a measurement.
{"formula": "KLiPbCl4", "space_group": "P2_1/m", "property": "band gap", "method": {"name": "HSE06, without phonons or spin–orbit coupling, but for the values that name the coupling", "program": "dft", "known_error": "In our tests on ten halides of Tl or Pb, HSE06 without spin–orbit coupling missed the measured gap by 0.3 eV on average, either way."}, "notes": ["HSE06's band edges were sought on its k-mesh, at points where the ground state's bands lie at or near their edges, and where its own levels pointed to a narrower gap. So a place that symmetry doesn't fix is usually taken from those bands, and is only rough.", "The change that spin–orbit coupling makes to the gap is from HSE06 made self-consistent with it.", "If this is a halide perovskite, its gap with the coupling is far too narrow: in our tests by 0.5 eV with germanium, and in static cubic cells by 1.1 to 2.1 with tin and 1.5 with lead.", "Coordinates of k are in the reciprocal axes of the conventional cell."], "values": {"band_gap_eV": 4.9, "gap_type": "indirect", "valence_top_at": "near k = (0.01, 0.35, 0.49)", "conduction_bottom_at": "near k = (0.5, 0.34, 0)", "least_direct_gap_eV": 5.01, "least_direct_gap_at": "near k = (0.5, 0.32, 0)", "band_gap_with_spin_orbit_eV": 4.32, "least_direct_gap_with_spin_orbit_eV": 4.39}, "structure": {"cell": {"a": 6.677, "b": 6.757, "c": 8.473, "beta": 108.54}, "sites": [["K", "2e", 0.2399, 0.25, 0.435], ["Li", "2e", 0.7253, 0.25, 0.807], ["Pb", "2e", 0.272, 0.25, 0.9415], ["Cl", "2e", 0.93, 0.25, 0.6377], ["Cl", "2e", 0.9281, 0.25, 0.0822], ["Cl", "4f", 0.5139, 0.4957, 0.2368]], "relaxed_in": "r²SCAN+rVV10", "starting_structure": "a calculated one from the Alexandria database"}, "ground_state": {"method": "r²SCAN+rVV10", "program": "dft", "energy_above_hull_meV_per_atom": 44, "band_gap_eV": 4.29, "band_gap_with_spin_orbit_eV": 3.7, "magnetic_order": "none"}, "run_times": {"this_property": ["HSE06 single point with band energies, 2 runs (14 atoms): 17 s (12 k-points, bands at 4 k-points) and 33 s (20 k-points, bands at 11 k-points) on 16 vCPUs (Intel Xeon).", "HSE06+SOC single point with band energies (14 atoms, 12 k-points, bands at 4 k-points): 2.2 min on 16 vCPUs (Intel Xeon).", "Together these used 48 vCPU-minutes."]}}